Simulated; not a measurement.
{"formula": "CaGa2O(BO3)2", "space_group": "R32", "property": "electronic permittivity and Born charges", "method": {"name": "HSE06 perturbation theory, with the ions held, on the structure from r²SCAN", "program": "dft", "known_error": "In our tests of HSE06 on 19 crystals without moments, the electronic permittivity was typically 2% from the measured one, and at worst 35% too low."}, "notes": ["The indices and the reflectance, at normal incidence, hold well below the gap and above the vibrations, and the polarisability is by Clausius and Mossotti's relation. A single permittivity is a mean over directions, and the single index and the reflectance follow from the mean electronic permittivity. The principal indices are listed lowest first, and the birefringence is their spread.", "Tensors have x along a and y in the plane of a and b, and a Born tensor is that of the atom at its site's listed position, with a row for each direction of the field. An element's sites are numbered in the structure's order.", "The remaining notes are on the crystal's structure and ground state.", "The gap in r²SCAN is typically 20 to 30% too narrow, by our tests."], "caution": "Some of these results are doubtful; see the notes after them.", "values": {"electronic_permittivity": 2.49, "refractive_index": 1.58, "principal_refractive_indices": [1.549, 1.593, 1.593], "birefringence": 0.044, "reflectance_below_the_gap": 0.05, "electronic_polarisability_Å3_per_formula_unit": 13.1, "electronic_permittivity_tensor": [[2.54, 0, 0], [0, 2.54, 0], [0, 0, 2.4]], "born_charges_e": [{"site": "Ca", "mean": 2.38, "tensor": [[2.33, 0, 0], [0, 2.33, 0], [0, 0, 2.49]]}, {"site": "Ga", "mean": 2.84, "tensor": [[2.72, 0.16, 0], [-0.16, 2.72, 0], [0, 0, 3.09]]}, {"site": "B", "mean": 2.09, "tensor": [[2.85, 0.37, 0], [-0.37, 2.85, 0], [0, 0, 0.56]]}, {"site": "O1", "mean": -1.71, "tensor": [[-1.1, 0, 0], [0, -1.1, 0], [0, 0, -2.95]]}, {"site": "O2", "mean": -1.75, "tensor": [[-1.54, 0.2, 0.23], [0.36, -2.59, 0.17], [0.23, 0.21, -1.14]]}]}, "structure": {"cell": {"a": 4.85, "c": 24.282}, "sites": [["Ca", "3a", 0, 0, 0], ["Ga", "6c", 0, 0, 0.4282], ["B", "6c", 0, 0, 0.2688], ["O", "3b", 0, 0, 0.5], ["O", "18f", 0.0198, 0.2923, 0.2708]], "relaxed_in": "r²SCAN", "starting_structure": "a calculated one, made by putting other elements into a structure from the Materials Project or the Crystallography Open Database and relaxing it with the learned potential PET-OMat"}, "ground_state": {"method": "r²SCAN", "program": "dft", "energy_above_hull_meV_per_atom": 47, "magnetic_order": "none"}, "notes_on_the_results": {"notes": ["The structure's stability wasn't tested in HSE06. In r²SCAN a vibration at Γ is imaginary, at 57i cm⁻¹."]}, "run_times": {"this_property": ["HSE06 single point (12 atoms, 25 k-points): 13 s on 16 vCPUs (Intel Xeon).", "HSE06 DFPT permittivity and Born charges with their ground state (12 atoms, 25 k-points, further k-points of its own for the field's response): 46 s on 16 vCPUs (Intel Xeon).", "Together these used 16 vCPU-minutes."]}}